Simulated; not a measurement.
{"formula": "MnAl2SeS3", "space_group": "P1", "property": "electronic permittivity and Born charges", "method": {"name": "HSE06 perturbation theory, with the ions held, on the structure from r²SCAN, in its magnetic order", "program": "dft", "known_error": "In our tests of HSE06 on 15 magnetic insulators, beside four in which it gave no value or didn't finish, the electronic permittivity was typically 6% from the measured one, and no crystal's mean error was much over 10%, except in two compounds of Eu, whose values were 20 and 51% too high."}, "notes": ["The indices and the reflectance, at normal incidence, hold well below the gap and above the vibrations, and the polarisability is by Clausius and Mossotti's relation. A single permittivity is a mean over directions, and the single index and the reflectance follow from the mean electronic permittivity. The principal indices are listed lowest first, and the birefringence is their spread.", "Tensors have x along a and y in the plane of a and b, and a Born tensor is that of the atom at its site's listed position, with a row for each direction of the field. An element's sites are numbered in the structure's order.", "The structure's stability wasn't tested in HSE06.", "The remaining notes are on the crystal's structure and ground state.", "r²SCAN can choose the wrong magnetic order, or give one to a crystal that really has none."], "caution": "The crystal's structure or ground state is in some doubt; see the notes after the results.", "structure": {"cell": {"a": 5.494, "b": 5.559, "c": 6.439, "alpha": 114.6, "beta": 114.72, "gamma": 90.59}, "sites": [["Mn", "1a", 0, 0, 0], ["Al", "1a", 0.2317, 0.7437, 0.4864], ["Al", "1a", 0.4859, 0.5074, 0.9936], ["Se", "1a", 0.5993, 0.1332, 0.7198], ["S", "1a", 0.1279, 0.6185, 0.7367], ["S", "1a", 0.3711, 0.4015, 0.2495], ["S", "1a", 0.8603, 0.8577, 0.2496]], "relaxed_in": "r²SCAN", "starting_structure": "a calculated one from the Open Quantum Materials Database"}, "values": {"electronic_permittivity": 4.69, "refractive_index": 2.17, "principal_refractive_indices": [2.157, 2.163, 2.176], "birefringence": 0.019, "reflectance_below_the_gap": 0.136, "electronic_polarisability_Å3_per_formula_unit": 20.8, "electronic_permittivity_tensor": [[4.68, -0.02, 0], [-0.02, 4.71, 0.03], [0, 0.03, 4.68]], "born_charges_e": [{"site": "Mn", "mean": 1.95, "tensor": [[2.04, -0.2, 0.02], [0.2, 2.14, -0.02], [0.04, -0.04, 1.66]]}, {"site": "Al1", "mean": 2.54, "tensor": [[2.31, -0.11, 0.01], [0.14, 2.34, 0.01], [0.03, 0.04, 2.98]]}, {"site": "Al2", "mean": 2.59, "tensor": [[2.69, 0.36, -0.03], [-0.41, 2.66, 0.03], [-0.06, 0.05, 2.41]]}, {"site": "Se", "mean": -1.57, "tensor": [[-1.46, 0.33, -0.34], [0.36, -1.69, -0.44], [-0.29, -0.43, -1.56]]}, {"site": "S1", "mean": -1.84, "tensor": [[-1.74, 0.34, 0.35], [0.37, -1.95, 0.52], [0.28, 0.47, -1.82]]}, {"site": "S2", "mean": -1.84, "tensor": [[-1.9, -0.36, 0.5], [-0.32, -1.78, -0.36], [0.52, -0.33, -1.83]]}, {"site": "S3", "mean": -1.83, "tensor": [[-1.94, -0.36, -0.5], [-0.34, -1.72, 0.25], [-0.52, 0.22, -1.84]]}]}, "ground_state": {"method": "r²SCAN", "program": "dft", "energy_above_hull_meV_per_atom": 4, "magnetic_order": "antiferromagnetic"}, "notes_on_the_results": {"notes": ["The remaining notes are on the crystal's structure and ground state.", "Without a U, the gap in r²SCAN of a compound with moments on an open d shell can be several times too narrow."]}, "run_times": {"this_property": ["HSE06 single point (14 atoms, 18 k-points, spin-polarised): 38 s on 16 vCPUs (Intel Xeon).", "HSE06 DFPT permittivity and Born charges with their ground state (14 atoms, 18 k-points, further k-points of its own for the field's response, spin-polarised): 8.8 min on 32 vCPUs (Intel Xeon).", "Together these used 4.9 vCPU-hours."]}}